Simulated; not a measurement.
{"formula": "Cr2CoB2", "space_group": "Immm", "property": "altermagnetism and spin splitting", "method": {"name": "r²SCAN", "program": "dft", "known_error": "Its classing of a given order agreed with a second analysis for all 137 antiferromagnets in our tests, so it is as sure as the calculated order and structure."}, "notes": ["The remaining notes are on the crystal's structure and ground state.", "r²SCAN puts the magnetic metals Cr, Fe and Co too low in energy beside many of their compounds, so one that has been made can seem unstable, most of all where that element is among its competing phases.", "r²SCAN can give a metal moments that are too large, or that the real one lacks, and can choose the wrong order."], "structure": {"cell": {"a": 2.985, "b": 4.396, "c": 6.713}, "sites": [["Cr", "4i", 0, 0, 0.2988], ["Co", "2b", 0, 0.5, 0.5], ["B", "4g", 0, 0.3016, 0]], "relaxed_in": "r²SCAN", "starting_structure": "a guess, made by putting other elements into another crystal's structure, and relaxing or resizing it with learned potentials"}, "values": {"is_altermagnet": false, "largest_spin_moment_within_a_sphere_μB": 1.35}, "ground_state": {"method": "r²SCAN", "program": "dft", "energy_above_hull_meV_per_atom": 71, "magnetic_order": "antiferromagnetic"}, "notes_on_the_results": {"notes": ["In the calculated order, spins are opposed in all of the Cr–Cr pairs at 2.70 Å and in all at 2.74 Å. The real crystal's pattern can be another.", "It isn't an altermagnet, since an inversion takes one spin's atoms to the other's, which makes the two spins' bands the same at every k-point. None of the orders that were searched is one."]}}